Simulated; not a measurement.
{"formula": "Ce2Cr2Si2C", "space_group": "C2/m", "property": "plasma frequency and Fermi velocity", "method": {"name": "r²SCAN", "program": "The DFT code and BoltzTraP2 26.3.1", "known_error": "In our tests on 28 metals, its plasma frequencies missed the measured ones by 13% in the median and were mostly too high, most of all in the magnets Fe and FeSn, at 1.7 and 2.6 times the measured."}, "notes": ["BoltzTraP2 interpolated the bands from 613 irreducible k-points. The sums over the Fermi surface are at 300 K, without spin–orbit coupling. The plasma frequency is Drude's, unscreened. All electrons are taken to have one mean free path λ, which isn't calculated. Correlations that make electrons heavier are left out.", "These are the figures of the magnetic order that is given, and can change much with that order.", "Where Ce's 4f states lie at the Fermi level, their correlation can make the real velocity and plasma frequency far lower.", "The remaining notes are on the crystal's structure and ground state.", "r²SCAN leaves the 4f electron of trivalent Ce at the Fermi level, which can make an insulator a metal. A partly filled 4f shell has several states in r²SCAN, and a calculation can end in one that is up to 0.1 eV per atom above the lowest.", "r²SCAN can give a metal moments that are too large, or that the real one lacks, and can choose the wrong order."], "structure": {"cell": {"a": 11.053, "b": 4.058, "c": 7.181, "beta": 128.59}, "sites": [["Ce", "4i", 0.4304, 0, 0.7029], ["Cr", "4i", 0.2018, 0, 0.083], ["Si", "4i", 0.1411, 0, 0.6845], ["C", "2a", 0, 0, 0]], "relaxed_in": "r²SCAN", "starting_structure": "a calculated one, made by putting other elements into a structure from the Materials Project or the Crystallography Open Database and relaxing it with the learned potential PET-OMat"}, "values": {"plasma_frequency_eV": 1.24, "rms_fermi_velocity_1e5_m_per_s": 1.13, "resistivity_times_mean_free_path_1e-16_ohm_m2": 39.9, "lowest_plasma_frequency_eV": 0.94, "highest_plasma_frequency_eV": 1.51, "resistivity_times_mean_free_path_along_best_axis_1e-16_ohm_m2": 27.9, "resistivity_times_mean_free_path_along_worst_axis_1e-16_ohm_m2": 67.5}, "ground_state": {"method": "r²SCAN", "program": "dft", "energy_above_hull_meV_per_atom": 0, "magnetic_order": "antiferromagnetic"}, "notes_on_the_results": {"notes": ["The plasma frequency is 1.51 eV along b, 1.22 at 21° from [101] and 0.94 at 9° from [10−1], with a root mean square of 1.24. On their own k-mesh, these sums have 0.84 states per eV and atom at the Fermi level.", "The resistivity times λ is 27.9 × 10⁻¹⁶ Ω m² along b, 40.7 at 15° from the normal to the bc plane and 67.5 at 15° from c, with a harmonic mean of 39.9."]}, "run_times": {"this_property": ["r²SCAN single point with band energies, 5 runs (14 atoms, 384 k-points, spin-polarised): from 55 s (bands at 96 k-points) to 2.1 min (bands at 320 k-points) on 16 vCPUs (Intel Xeon), summing to 7.4 min.", "BoltzTraP2, band interpolation and Boltzmann transport, 3 runs (14 atoms, 16 bands): from 5 s (96 irreducible k-points) to 8 s (613 irreducible k-points) on 4 vCPUs (AMD EPYC), summing to 18 s.", "Together these used 2.0 vCPU-hours."]}}